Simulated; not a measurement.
{"formula": "Mg6AuGa2", "space_group": "P-62m", "property": "Mössbauer parameters", "of": {"nucleus": "197Au"}, "method": {"name": "r²SCAN", "program": "dft", "known_error": "Those of linear gold(I) were 11 to 38% too small, and those of square-planar gold(III) up to 1.9 mm/s off, most of all where the measured one is near zero."}, "notes": ["Spin–orbit coupling is left out, which can move the gradients at and beside Au. In our tests it moved some heavy elements' by next to nothing, and Bi's in Bi₂Se₃ by over half.", "The line was fitted to shifts from −1.47 to +2.45 mm/s, so one outside that range may be further off."], "values": {"sites": {"Au": {"isomer_shift_mm_per_s": null, "quadrupole_splitting_mm_per_s": 1.66, "Vzz_1e21_V_per_m2": 15.7, "asymmetry": 0, "Vzz_axis": "along c"}}}, "structure": {"cell": {"a": 7.761, "c": 3.374}, "sites": [["Mg", "3f", 0.3802, 0, 0], ["Mg", "3g", 0.7255, 0, 0.5], ["Au", "1a", 0, 0, 0], ["Ga", "2d", "1/3", "2/3", 0.5]], "relaxed_in": "r²SCAN", "starting_structure": "a calculated one from the Alexandria database"}, "ground_state": {"method": "r²SCAN", "program": "dft", "energy_above_hull_meV_per_atom": 5, "magnetic_order": "none"}, "notes_on_the_results": {"notes": ["The parameters are for atoms at rest. Velocities are for the γ ray of 77.3 keV. The splitting has the sign of eQVzz, for the ground level's tabulated quadrupole moment Q of +547 mb (Stone, IAEA, INDC(NDS)-0833, 2021).", "At Au the isomer shift comes out as +5.43 mm/s.", "By Löwdin's projections in the DFT code, Au's d orbitals hold 9.82 electrons, and dxy + dx²−y² − (dxz + dyz)/2 − dz² is −0.02, with z along the axis of Vzz. These counts move charge from anions to cations, so they compare only between sites with like neighbours, and to about 0.03 electron. A positive imbalance makes Vzz more positive, but uneven p orbitals, which aren't counted, often outweigh it.", "The isomer shift is against a source in Pt, from the density at the nucleus by a straight line that is fitted to the measured shifts of 12 sites. It misses those by nearly a fifth of their range, so the shift isn't given as a value."]}, "run_times": {"this_property": ["r²SCAN single point with electric field gradients (9 atoms, 2,904 k-points): 64 s on 4 vCPUs (Intel Xeon).", "r²SCAN single point with electric field gradients on a coarser k-mesh as a check (9 atoms, 1,216 k-points): 44 s on 4 vCPUs (Intel Xeon).", "r²SCAN single point (9 atoms, 735 k-points): 41 s on 4 vCPUs (AMD EPYC).", "Together these used 9.9 vCPU-minutes."]}}